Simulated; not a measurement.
{"formula": "HfIrPtCu", "space_group": "Pmmm", "property": "Mössbauer parameters", "of": {"nucleus": "193Ir"}, "method": {"name": "r²SCAN", "program": "dft", "known_error": "These runs use's own PAW data, which differ from the ground state's."}, "notes": ["Spin–orbit coupling is left out, which can move the gradients at and beside Hf, Ir and Pt. In our tests it moved some heavy elements' by next to nothing, and Bi's in Bi₂Se₃ by over half."], "structure": {"cell": {"a": 3.709, "b": 3.972, "c": 4.103}, "sites": [["Hf", "1a", 0, 0, 0], ["Ir", "1f", 0.5, 0.5, 0], ["Pt", "1d", 0.5, 0, 0.5], ["Cu", "1g", 0, 0.5, 0.5]], "relaxed_in": "r²SCAN", "starting_structure": "a calculated one from the Alexandria database"}, "values": {"sites": {"Ir": {"isomer_shift_mm_per_s": 0.24, "quadrupole_splitting_mm_per_s": 3.15, "Vzz_1e21_V_per_m2": 18.9, "asymmetry": 0.71, "Vzz_axis": "along a"}}}, "ground_state": {"method": "r²SCAN", "program": "dft", "energy_above_hull_meV_per_atom": 9, "magnetic_order": "none"}, "notes_on_the_results": {"notes": ["The parameters are for atoms at rest. Velocities are for the γ ray of 73 keV. The splitting has the sign of eQVzz, for the ground level's tabulated quadrupole moment Q of +751 mb (Stone, IAEA, INDC(NDS)-0833, 2021).", "By Löwdin's projections in the DFT code, Ir's d orbitals hold 8.15 electrons, and dxy + dx²−y² − (dxz + dyz)/2 − dz² is −0.06, with z along the axis of Vzz. These counts move charge from anions to cations, so they compare only between sites with like neighbours, and to about 0.03 electron. A positive imbalance makes Vzz more positive, but uneven p orbitals, which aren't counted, often outweigh it.", "The isomer shift is against Ir metal, from the density at the nucleus by a straight line that is fitted to the measured shifts of 7 sites. So few sites make the known error itself unsure, and five of them are complex ions, which we calculated in salts of our own choice."]}, "run_times": {"this_property": ["r²SCAN single point with electric field gradients (4 atoms, 15,960 k-points): 60 s on 16 vCPUs (Intel Xeon).", "r²SCAN single point with electric field gradients on a coarser k-mesh as a check (4 atoms, 6,160 k-points): 2.5 min on 4 vCPUs (Intel Xeon).", "r²SCAN single point (4 atoms, 3,432 k-points): 46 s on 4 vCPUs (AMD EPYC).", "Together these used 29 vCPU-minutes."]}}